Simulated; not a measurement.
{"formula": "C8H24FeGe4N2S10", "space_group": "I-4", "property": "surface energy and band edges", "of": {"face": "(1 1 0)", "termination": "0.5 H (out of H2S), with half a plane of H at 0.56 Å, half a plane of CH at 0.82 Å, 0.5 H (out of HS) at 1.16 Å, half a plane of H at 1.32 Å, half a plane of H at 1.49 Å, half a plane of C at 1.63 Å, half a plane of S at 1.90 Å, half a plane of FeN at 1.99 Å, half a plane of S at 2.08 Å, half a plane of C at 2.35 Å, half a plane of H at 2.49 Å, half a plane of H at 2.65 Å, H0.5S (out of HS) at 2.84 Å, half a plane of CH at 3.15 Å, half a plane of H at 3.42 Å, H at 3.53 Å, Ge at 3.66 Å, H at 3.81 Å, H1.5S (out of H2S) at 3.98 Å and CH at 4.23 Å beneath it as cut"}, "method": {"name": "r²SCAN+rVV10 on a slab", "program": "dft"}, "notes": ["The cut isn't flat, but goes round some atoms.", "The cut breaks 1.1 Fe–S (2.31 Å) and 1.1 Ge–S (2.17 Å) bonds per nm², for the two new faces together.", "The slab is bare and stoichiometric. A learned potential (PET-OMat) chose its cut and starting positions, from which r²SCAN+rVV10 relaxed it.", "The remaining notes are on the crystal's structure and ground state.", "Without a U, the gap in r²SCAN+rVV10 of a compound with moments on an open d shell can be several times too narrow.", "r²SCAN+rVV10 can choose the wrong magnetic order, or give one to a crystal that really has none."], "caution": "Some of these results are doubtful; see the notes after them.", "values": {"surface_energy_J_per_m2": null, "ionisation_energy_eV": null, "electron_affinity_eV": null}, "structure": {"cell": {"a": 9.368, "c": 14.181}, "sites": [["N", "2a", 0, 0, 0], ["N", "2c", 0, 0.5, 0.25], ["H", "8g", -0.0265, 0.151, 0.1058], ["H", "8g", 0.0702, 0.8539, 0.8966], ["H", "8g", 0.0628, 0.6414, 0.1445], ["H", "8g", 0.1014, 0.6244, 0.3536], ["H", "8g", 0.0501, 0.283, 0.2343], ["H", "8g", 0.2003, 0.9001, 0.9838], ["Fe", "2b", 0, 0, 0.5], ["Ge", "8g", 0.0684, 0.6797, 0.6603], ["C", "8g", 0.0306, 0.3748, 0.1889], ["C", "8g", 0.06, 0.1146, 0.0609], ["S", "4f", 0, 0.5, 0.5653], ["S", "8g", 0.1152, 0.2461, 0.7479], ["S", "8g", 0.146, 0.1592, 0.421]], "relaxed_in": "r²SCAN+rVV10", "starting_structure": "a calculated one from the Materials Project", "slab": {"atoms": 196, "thickness_A": 13.2, "surface_cell": {"a": 13.25, "b": 14.18, "gamma": 90.0}}}, "ground_state": {"method": "r²SCAN+rVV10", "program": "dft", "energy_above_hull_meV_per_atom": 60, "magnetic_order": "antiferromagnetic"}, "notes_on_the_results": {"notes": ["More than 3.5 Å below the face, neighbouring atoms move 0.5 Å against each other as the slab relaxes, so it may no longer be a piece of this crystal. So its figures are unreliable, and none is given as a value.", "The remaining notes are on the crystal's structure and ground state.", "The spins lie 9.4 Å or more apart and hardly couple, so they would be paramagnetic at all but the lowest temperatures."], "on_the_method": {"known_error": "None applies, since it gives no value."}}, "run_times": {"this_property": ["The learned potential PET-OMat, first guess at the structure, which DFT may not use (98 atoms): 25 s on 4 vCPUs (AMD EPYC).", "The learned potential PET-OMat, screening and relaxations of candidate slabs, 6 runs: from 7 s (at most 96 atoms) to 16 min (at most 200 atoms, 4 faces) on 16 vCPUs, summing to 52 min.", "r²SCAN+rVV10 single point, 17 runs (spin-polarised): from 31 s (98 atoms, 9 k-points, cell with vacuum) to 29 min (196 atoms, 24 k-points, cell with vacuum) on 16 vCPUs, summing to 2.1 h.", "r²SCAN+rVV10 single point, 2 runs (spin-polarised): 8.1 min (98 atoms, 216 k-points) and 24 min (294 atoms, 24 k-points, cell with vacuum) on 32 vCPUs (Intel Xeon).", "r²SCAN+rVV10 relaxation in a fixed cell, 7 runs (spin-polarised, cell with vacuum): from 2.0 min (98 atoms, 4 k-points, 8 steps) to 29 min (196 atoms, 12 k-points, 8 steps) on 16 vCPUs, summing to 76 min.", "HSE06 single point with band energies (98 atoms, 4 k-points, bands at 1 k-point, spin-polarised): 52 s on 32 vCPUs (Intel Xeon).", "r²SCAN+rVV10 single point with band energies (98 atoms, 8 k-points, bands at 1 k-point, spin-polarised): 27 s on 16 vCPUs (Intel Xeon).", "HSE06 single point (98 atoms, 9 k-points, spin-polarised, cell with vacuum): 7.4 min on 16 vCPUs (AMD EPYC).", "Together these used 88 vCPU-hours.", "These runs were for 6 cuts of its faces together."]}}